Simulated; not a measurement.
{"formula": "Ba2Au2Sn3", "space_group": "Cmcm", "property": "Bader charges", "method": {"name": "r²SCAN, with Bader's analysis of the density", "program": "our DFT code", "known_error": "In our tests on over 100 crystals, our DFT code's and VASP's mean charges of an element differed by 0.01 e in the median, and by about 0.3 e at most, in perchlorates, where our DFT code's match a calculation with all the electrons."}, "notes": ["Sites are numbered by element in the order of the structure's list, and are given only where an element's atoms differ by 0.05 e or more.", "A Bader charge is not an oxidation state: in a salt it's usually smaller, and in an alloy it also counts how the atoms share the space.", "Our own script averages the atoms' charges, and gives any maximum of the density on a bond between two like atoms of a non-metal or metalloid to those atoms.", "Electrons between the atoms, as in an electride, count as an atom's unless the density has a maximum there.", "The values leave out spin–orbit coupling."], "structure": {"cell": {"a": 5.074, "b": 21.45, "c": 7.63}, "sites": [["Ba", "4c", 0, 0.0611, 0.25], ["Ba", "4c", 0, 0.8359, 0.25], ["Au", "8f", 0, 0.3145, 0.5638], ["Sn", "4c", 0, 0.2285, 0.25], ["Sn", "8f", 0, 0.4383, 0.0674]], "relaxed_in": "r²SCAN", "starting_structure": "a calculated one from the Alexandria database"}, "values": {"mean_charges_e": {"Ba": 1.26, "Au": -0.76, "Sn": -0.33}, "charges_of_unlike_sites_e": {"Sn1": 0.09, "Sn2": -0.54}, "mean_basin_volumes_Å3": {"Ba": 27.8, "Au": 28.2, "Sn": 31.9}}, "ground_state": {"method": "r²SCAN", "program": "our DFT code", "energy_above_hull_meV_per_atom": 101, "magnetic_order": "none"}, "run_times": {"this_property": ["Our DFT code, r²SCAN single point with Bader charges (14 atoms, 240 k-points): 26 s on 16 vCPUs (Intel Xeon)."]}}